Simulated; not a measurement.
{"formula": "Ca(SCN)2", "space_group": "C2/c", "property": "point defect", "of": {"defect": "N on S's site"}, "method": {"name": "DD-RSH-CAM supercell at one k-point, with the atoms held where r²SCAN left them after a search in PBEsol, and corrected for its size", "program": "VASP 6.6.1, with our DFT code for the band gap and the permittivities, and pydefect 0.10.1 for the correction"}, "notes": ["Charges from +1 to −1 were calculated, in a supercell of 56 atoms whose images lie 10.1 Å apart. There, at one mean-value k-point, away from Γ, VASP relaxed ten defect structures with PBEsol, and then, with r²SCAN, the best at each charge that the defect held. A relaxation stops, often at its first step in the second functional, once it is predicted to gain under 4 meV more in the first or 8 meV in the second, and that gain is counted. One that runs out of steps may have up to 50 meV left. The size correction (after Kumagai and Oba) uses a static permittivity of 5.7 to 8.6 by axis.", "Only the nearest neighbours are listed, so longer bonds may be left out.", "The remaining notes are on the crystal's structure and ground state.", "The gap in r²SCAN is typically 20 to 30% too narrow, by our tests."], "caution": "Some of these results are doubtful; see the notes after them.", "structure": {"cell": {"a": 9.754, "b": 6.404, "c": 7.761, "beta": 90.29}, "sites": [["Ca", "4e", 0, 0.0883, 0.25], ["C", "8f", 0.1162, 0.3599, 0.8979], ["N", "8f", 0.0566, 0.2128, 0.95], ["S", "8f", 0.2006, 0.4426, 0.3233]], "relaxed_in": "r²SCAN", "starting_structure": "a measured one from the Crystallography Open Database"}, "values": {"host_band_gap_eV": 5.93, "stable_charges": [1, 0, -1], "transition_levels": [{"charges": "+1/0", "above_valence_band_eV": 1.38, "below_conduction_band_eV": 4.55}, {"charges": "0/-1", "above_valence_band_eV": 2.33, "below_conduction_band_eV": 3.6}]}, "ground_state": {"method": "r²SCAN", "program": "our DFT code", "energy_above_hull_meV_per_atom": 193, "magnetic_order": "none"}, "notes_on_the_results": {"notes": ["VASP then ran DD-RSH-CAM on three of the defect's structures and on the perfect cell, with the atoms held. Those are the states that were stable in r²SCAN or might become so, and the hybrid hasn't tested any other charge. The valence-band top is the perfect cell's highest level, moved by r²SCAN's step from its k-point to the true top, and the gap of 5.9 eV is DD-RSH-CAM's by our DFT code. DD-RSH-CAM's share of exact exchange falls from 100% at short range to 28% at long range, which is the inverse of the crystal's electronic permittivity, and is half way between at 0.4 Å.", "As the Fermi level rises through the gap, the defect's charge goes from +1 to 0, then −1. (+1/0) lies 1.38 eV above the valence-band top and 4.55 eV below the conduction-band bottom. (0/−1) lies 2.33 eV above the valence-band top and 3.60 eV below the conduction-band bottom.", "Counting from the valence-band top, the study from r²SCAN's energies, in HSE06's gap of 4.6 eV, has (+1/0) at 0.51 eV; (0/−1) at 1.40 eV. That puts (+1/0) 4.08 eV and (0/−1) 3.19 eV below HSE06's conduction-band bottom.", "At a charge of −1, it has 1 C at 1.24 Å, where S had 1 C at 1.62 Å, and lies 0.3 Å off the site. At a charge of 0, with one unpaired electron and 79% of the atoms' spin on two N, it has 1 C at 1.21 Å, where S had 1 C at 1.62 Å, and lies 0.8 Å off the site. At a charge of +1, it has 1 C at 1.18 Å, where S had 1 C at 1.62 Å, and lies 0.7 Å off the site, and one S atom has moved 1.2 Å towards the defect's site, and one N and one S have formed a bond of 1.77 Å.", "At a charge of +1, DD-RSH-CAM leaves a force of 2.8 eV/Å, net of any in the perfect cell, on an atom, so that state might gain up to some tenths of an eV by relaxing."], "on_the_method": {"known_error": "This sort of defect wasn't checked systematically, but donors' levels deeper than 0.1 eV were 0.4 eV from measured ones on average, and anion vacancies' 0.2 eV."}}, "run_times": {"this_property": ["Our DFT code, r²SCAN DFPT permittivity and Born charges with their ground state (14 atoms, 48 k-points, further k-points of its own for the field's response): 15 s on 4 vCPUs (Intel Xeon 6975P-C).", "Our DFT code, RPA@r²SCAN dielectric matrix at one q-point with its ground state (14 atoms, 3 k-points, 1,011 empty bands, 150 eV screening cutoff): 18 s on 16 vCPUs (Intel Xeon).", "Our DFT code, DD-RSH-CAM single point (14 atoms, 24 k-points): 44 s on 16 vCPUs (Intel Xeon).", "Our DFT code, DD-RSH-CAM's screened stand-in single point with band energies (14 atoms, 24 k-points, bands at 7 k-points): 84 s on 16 vCPUs (Intel Xeon).", "Our DFT code, r²SCAN single point (14 atoms, 48 k-points): 9 s on 4 vCPUs (Intel Xeon Platinum 8488C).", "Our DFT code, HSE06 single point with band energies (14 atoms, 24 k-points, bands at 7 k-points): 73 s on 16 vCPUs (AMD EPYC).", "Our DFT code, r²SCAN single point with band energies (14 atoms, 75 k-points, bands at 4 k-points): 12 s on 4 vCPUs (AMD EPYC).", "Our DFT code, r²SCAN DFPT Γ-point phonons, permittivity and Born charges with their ground state (14 atoms, 48 k-points, further k-points of its own for the field's response): 26 s on 16 vCPUs (AMD EPYC).", "pydefect, finite-size charge corrections, 11 runs: 2 to 4 s each on 4 vCPUs, summing to 30 s.", "Its runs, timed or not, include those on the perfect crystal, and the semilocal search for the defect's structures."]}}